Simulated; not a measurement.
{"formula": "SrCaY2In4", "space_group": "R-3m", "property": "electric field gradients and quadrupole couplings", "method": {"name": "r²SCAN", "program": "dft", "known_error": "In our tests on 74 crystals, 83 quadrupole couplings of various elements lay typically 10% from the measured ones, and within 25% four times in five, though small ones can be far off."}, "notes": ["The gradients are for atoms at rest. Vzz is the tensor's principal value of largest size. A coupling is the size of eQVzz/h, for the isotope's tabulated quadrupole moment Q (Stone, IAEA, INDC(NDS)-0833, 2021). A site's number counts its element's sites in the structure's order.", "Spin–orbit coupling is left out, which can move the gradients at and beside In. In our tests it moved some heavy elements' by next to nothing, and Bi's in Bi₂Se₃ by over half."], "caution": "Some of these results are doubtful; see the notes after them.", "structure": {"cell": {"a": 5.43, "c": 26.726}, "sites": [["Sr", "3a", 0, 0, 0], ["Ca", "3b", 0, 0, 0.5], ["Y", "6c", 0, 0, 0.2491], ["In", "6c", 0, 0, 0.1266], ["In", "6c", 0, 0, 0.3772]], "relaxed_in": "r²SCAN", "starting_structure": "a calculated one from the Alexandria database"}, "values": {"sites": {"Sr": {"Vzz_1e21_V_per_m2": -0.04, "asymmetry": 0.0, "isotope": "87Sr", "quadrupole_coupling_size_MHz": 0.299, "highest_NQR_line_MHz": 0.05}, "Ca": {"Vzz_1e21_V_per_m2": 0.05, "asymmetry": 0.0, "isotope": "43Ca", "quadrupole_coupling_size_MHz": 0.053, "highest_NQR_line_MHz": 0.011}, "Y": {"Vzz_1e21_V_per_m2": 0.23, "asymmetry": 0.0}, "In1": {"Vzz_1e21_V_per_m2": -1.08, "asymmetry": 0.0, "Vzz_axis": "along c (along its bonds to Sr and Y)", "isotope": "115In", "quadrupole_coupling_size_MHz": 20.2, "highest_NQR_line_MHz": 3.36}, "In2": {"Vzz_1e21_V_per_m2": 1.57, "asymmetry": 0.0, "Vzz_axis": "along c (along its bonds to Ca and Y)", "isotope": "115In", "quadrupole_coupling_size_MHz": 29.3, "highest_NQR_line_MHz": 4.88}}}, "ground_state": {"method": "r²SCAN", "program": "dft", "energy_above_hull_meV_per_atom": 57, "magnetic_order": "none"}, "notes_on_the_results": {"notes": ["By Löwdin's projections, In1's p orbital along the axis of Vzz holds 0.78 electrons, and the two across it 0.78 each on average; In2's p orbital along the axis of Vzz holds 0.76 electrons, and the two across it 0.77 each on average. These counts move charge from anions to cations, so they compare only between sites with like neighbours, and to about 0.03 electron. In our tests an imbalance of under 0.2 electron followed the gradient poorly.", "At Sr, Ca and Y, a coarser mesh of k-points may change the gradient by up to a quarter, or by 0.04 × 10²¹ V/m² where it is small."]}, "run_times": {"this_property": ["r²SCAN single point with electric field gradients, 2 runs (8 atoms): 9 s (864 k-points) and 13 s (2,025 k-points) on 16 vCPUs (AMD EPYC).", "r²SCAN single point (8 atoms, 500 k-points): 18 s on 4 vCPUs (AMD EPYC).", "Together these used 7.1 vCPU-minutes."]}}